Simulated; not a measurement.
{"formula": "Yb3Rh3Ga8", "space_group": "Immm", "property": "Bader charges", "method": {"name": "r²SCAN, with Bader's analysis of the density", "program": "our DFT code", "known_error": "In our tests on over 100 crystals, our DFT code's and VASP's mean charges of an element differed by 0.01 e in the median, and by about 0.3 e at most, in perchlorates, where our DFT code's match a calculation with all the electrons."}, "notes": ["Sites are numbered by element in the order of the structure's list, and are given only where an element's atoms differ by 0.05 e or more.", "A Bader charge is not an oxidation state: in a salt it's usually smaller, and in an alloy it also counts how the atoms share the space.", "Our own script averages the atoms' charges, and gives any maximum of the density on a bond between two like atoms of a non-metal or metalloid to those atoms.", "Electrons between the atoms, as in an electride, count as an atom's unless the density has a maximum there.", "The values leave out spin–orbit coupling.", "The remaining notes are on the crystal's structure and ground state.", "r²SCAN binds trivalent Yb too weakly, by about 0.6 eV for each Yb atom beyond its usual error, and divalent YbCl₂ by 0.4, in our tests against measurement. It also puts Yb's filled 4f levels too high, which narrows the gap of a compound of divalent Yb or closes it."], "caution": "The crystal's structure or ground state is in some doubt; see the notes after the results.", "values": {"mean_charges_e": {"Yb": 1.42, "Rh": -0.91, "Ga": -0.19}, "charges_of_unlike_sites_e": {"Rh1": -0.79, "Rh2": -0.97, "Ga1": -0.07, "Ga2": -0.31}, "mean_basin_volumes_Å3": {"Yb": 15.9, "Rh": 19.6, "Ga": 17.8}}, "structure": {"cell": {"a": 4.157, "b": 9.621, "c": 12.444}, "sites": [["Yb", "2a", 0, 0, 0], ["Yb", "4i", 0, 0, 0.3263], ["Rh", "2d", 0.5, 0, 0.5], ["Rh", "4h", 0, 0.2254, 0.5], ["Ga", "8l", 0, 0.2851, 0.1208], ["Ga", "8l", 0, 0.3656, 0.3289]], "relaxed_in": "r²SCAN", "starting_structure": "a calculated one from the Materials Project"}, "ground_state": {"method": "r²SCAN", "program": "our DFT code", "energy_above_hull_meV_per_atom": 42, "magnetic_order": "none", "kind_of_order_is_decided_in_this_method": false}, "notes_on_the_results": {"notes": ["The remaining notes are on the crystal's structure and ground state.", "The magnetic order is undecided, since the lowest states are too close to rank with confidence.", "Spin–orbit coupling takes the ground state's density of states at the Fermi level from 0.71 to 1.43 per eV per atom. So large a change may come from a sharp peak, and is then unreliable."]}, "run_times": {"this_property": ["Our DFT code, r²SCAN single point with Bader charges (14 atoms, 400 k-points): 33 s on 16 vCPUs (AMD EPYC)."]}}